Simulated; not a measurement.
{"fragment": "MoO2(CH3)I", "formula": "MoCH3O2I", "face": "Mo(110)", "about": "Part of a network of reactions for the thermal atomic layer deposition of Mo on itself. The slab was cut from the crystal at rev-vdW-DF2's lattice (a = 3.149 Å), and is 6.7 Å thick, with its lowest 50% of atoms held. In rev-vdW-DF2's tests of this slab with Cl, CO and an adatom, a finer k-mesh than the energies' moved an energy of adsorption by up to 0.03 eV (1.5%), a wider cell (where the site was the same) by 0.02 eV (0.8%), and more held layers by 0.02 eV (0.9%), where the percentages are of those energies' mean size. ", "method": "Plane-wave PAW DFT. rev-vdW-DF2 made the structures and vibrations, from starts that learned potentials proposed, and r²SCAN+rVV10, optB88-vdW and RPBE are single points on those structures. optB88-vdW is close kin to rev-vdW-DF2, so their agreement shows little, and RPBE has no dispersion, so it binds large fragments too weakly. A star marks what is adsorbed. Each fragment is alone in its cell on a clean face, where a film that grows is crowded and rough. Energies are electronic, with no zero-point energy unless they say so. The slab is Mo64, with its lowest 32 atoms held, in a cell of 1.12 nm² by 25 Å, with a dipole correction. Its k-mesh is 2×2 shifted for structures and 3×3 for energies, which are extrapolated from a Gaussian smearing of 0.2 eV. Each energy had a search for lower electronic states. rev-vdW-DF2's also tested for a magnet, and the other methods have spin only where it found one. Free molecules and solids were relaxed in rev-vdW-DF2 too, in cells and meshes of their own, and each method has one cutoff for them and the slab. Atoms count as bonded within 1.22 times the sum of their covalent radii plus 0.1 Å, and hollows of different stacking aren't told apart. Wavenumbers are with the slab held still, so by the reduced mass the stretch of a bond to one of its atoms is too low, by up to about half where that atom is much the lighter.", "search": "The learned potential PET-MAD relaxed 112 starts, which were made by docking it at random sites. It then tried 96 changes to the lowest. Another learned potential relaxed 144 more starts. DFT relaxed 5 of the proposed structures.", "known_errors": ["Against 9 binding energies of H, O and small molecules on Ru, Rh and Ir, derived from measurements, the mean absolute error was 0.33 eV (29% of the mean size) in rev-vdW-DF2, 0.49 (43%) in r²SCAN+rVV10, 0.33 (29%) in optB88-vdW and 0.29 (25%) in RPBE. In rev-vdW-DF2, all of them were too strong. RPBE's error is mostly that of NH₃ and two alkanes, which it binds too weakly or not at all. In rev-vdW-DF2, 7 differences between them of over 0.2 eV (0.61 on average) were 25% off, and 100% had the right sign. So rev-vdW-DF2 missed our pass mark (0.2 eV and 25%, with differences under 50% off and 85% right in sign). Trends between faces are barely tested. No measured case had a halogen, a precursor or a large ligand, or was on Mo or a compound.", "In all 26 whole reactions that were checked against tabulated enthalpies (of metal halides, carbonyls and RuO₄), all four methods put the way from the gaseous precursor to the film too far uphill, by a mean 1.6 to 1.9 eV a molecule (47% to 57% of the mean size). Their spread doesn't show this error, and how it's shared among the steps is unknown.", "A random 75 early fragments were searched again, about three times as hard and from another seed. In rev-vdW-DF2 that found a state over 0.1 eV lower (3% of a mean formation energy) in 6 of them, by at most 0.8 eV. The larger ones among them had had about 50 to 65 starts on PET-MAD, where later ones have 112."], "first_starts_that_became_something_else_on_PET-MAD": {"MoO2(CH3)* + I*": 47, "MoO(CH3)* + I* + O*": 8, "MoO2* + CH3* + I*": 4, "MoO(CH3)I* + O*": 2, "others": 3}, "formation_energy_eV": {"reaction": "Mo(solid) + CH4(g) + HI(g) + 2 H2O(g) → MoO2(CH3)I* + 3 H2(g)", "rev-vdW-DF2": -4.2, "r²SCAN+rVV10": -4.56, "optB88-vdW": -4.36, "RPBE": -2.2, "range": "2.36 eV, 62% of their mean size (0.36 eV without RPBE)", "signs": "agree"}, "in_rev-vdW-DF2": {"bonded": "Mo to 4 Mo; C to 2 Mo; H to 1 Mo; I to 3 Mo; O to 2 Mo; O to 3 Mo", "bonds_to_the_slab_Å": {"Mo1–Mo(s)": [2.44, 2.58, 2.66, 3.1], "C2–Mo(s)": [2.31, 2.56], "H5–Mo(s)": [2.15], "I6–Mo(s)": [2.92, 2.95, 2.96], "O7–Mo(s)": [2.06, 2.13], "O8–Mo(s)": [2.1, 2.14, 2.17]}, "own_bonds_Å": {"Mo1–C2": 2.45, "C2–H3": 1.1, "Mo1–H4": 2.09, "C2–H4": 1.14, "C2–H5": 1.14, "Mo1–I6": 2.96, "Mo1–O7": 2.02, "Mo1–O8": 2.15}, "bader_charge_e": -2.24, "bader_charges_e": {"Mo1": 0.85, "C2": -0.46, "H3": 0.02, "H4": -0.05, "H5": -0.02, "I6": -0.41, "O7": -1.08, "O8": -1.11}, "work_function_eV": {"clean": 4.84, "with_it": 4.22}, "d_band_centre_of_the_bonded_atoms_when_clean_eV": -0.21, "largest_move_of_a_slab_atom_Å": 0.14, "wavenumbers_cm-1": "61 65 101 134 156 191 225 268 287 321 376 388 394 415 447 499 648 685 1236 1325 1378 2522 2550 2969", "poses_and_their_eV_above_it_on_the_structures_mesh": [["Mo to 4 Mo; C to 2 Mo; H to 1 Mo; I to 3 Mo; O to 2 Mo; O to 3 Mo", 0.0], ["Mo to 4 Mo; I to 3 Mo; O to 3 Mo (×2)", 0.06], ["Mo to 4 Mo; C to 1 Mo; I to 3 Mo; O to 2 Mo; O to 3 Mo", 0.16], ["Mo to 4 Mo; C to 2 Mo; I to 3 Mo; O to 3 Mo; O to 2 Mo", 0.23]], "structure_Å": "Mo1 0.00 0.00 1.87; C2 -2.21 -1.02 2.10; H3 -2.18 -1.99 2.63; H4 -1.83 -0.25 2.85; H5 -3.29 -0.65 2.16; I6 1.13 -2.67 2.46; O7 -0.60 1.92 1.62; O8 2.00 0.66 1.42; Mo(s) -1.17 -1.12 0.05; Mo(s) -1.96 1.64 0.10; Mo(s) 1.68 -1.02 0.08; Mo(s) 0.77 1.63 0.02; Mo(s) -3.79 -0.98 0.09; Mo(s) -0.16 -3.62 0.02; Mo(s) 2.61 -3.58 0.06; Mo(s) 3.47 1.51 0.11"}, "run_times": ["a search for a fragment's poses with the learned potential PET-MAD (72 atoms): 486 s on 16 vCPUs (Intel Xeon).", "relaxations with a learned potential, and not DFT (72 atoms): 27 s on one shared H100.", "rev-vdW-DF2 relaxation of a slab, 6 runs (64 to 72 atoms): 29 to 602 s each on 16 vCPUs (AMD EPYC, Intel Xeon).", "rev-vdW-DF2 single point on a slab, with a search for lower electronic states, 4 runs (64 to 72 atoms): 20 to 1,246 s each on 16 vCPUs (AMD EPYC, Intel Xeon).", "r²SCAN+rVV10 single point on a slab, with a search for lower electronic states, 2 runs (64 to 72 atoms): 166 to 167 s each on 16 vCPUs (AMD EPYC).", "optB88-vdW single point on a slab, with a search for lower electronic states, 2 runs (64 to 72 atoms): 41 to 197 s each on 16 vCPUs (AMD EPYC, Intel Xeon).", "RPBE single point on a slab, with a search for lower electronic states, 2 runs (64 to 72 atoms): 45 to 61 s each on 16 vCPUs (AMD EPYC).", "rev-vdW-DF2 force constants of an adsorbate by finite differences in the DFT code, 2 runs (72 atoms): 508 to 523 s each on 16 vCPUs (Intel Xeon)."]}